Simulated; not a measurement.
{"conductor": "MoP (WC type)", "space_group": "P-6m2 (187)", "shape": "a free-standing (11-20) film", "atoms_in_the_bare_cut's_repeat": "Mo3P3", "nominal_thickness_nm_at_r²SCAN's_lattice": 0.49, "series": ["The (11-20) films of MoP (WC type)"], "about": "The ballistic conductance counts the channels that are open along the current, with the atoms at rest. It's the most that this perfect periodic structure could pass, with ideal contacts, and isn't a resistivity: a real line conducts far less once it's longer than a mean free path, and roughness can scatter its surface's states most.", "method": "Plane-wave PAW DFT in VASP, in r²SCAN, PBEsol, RPBE and PBEsol+SOC, at 450 eV, with the datasets P and Mo_pv, about 15 Å of vacuum and no dipole correction. The structure is r²SCAN's, and in PBEsol and RPBE it's scaled evenly to that method's own bulk volume, without being relaxed again. PBEsol+SOC adds spin–orbit coupling to PBEsol's converged potential, without further self-consistency. The self-consistent run, which gives the work function, has a Gaussian smearing of 0.06 eV, and k-points that span 60 Å or more. In its fixed potential we took the bands and their slopes at 294 k-points in r²SCAN, on a mesh that is 2 times as fine near the Fermi level. Our own script then continued each level linearly across its cell of that mesh, found the chemical potential at 300 K, and averaged the number of open channels over the electrons' energies. The bulk's values are calculated likewise, along the same direction. The nominal thickness is that of a layer that holds the conductor's atoms at the bulk's mean volume for an atom. The excess energy is at 0 K, over as much of the bulk crystal as its atoms make. 1 fΩ m² is 10⁻¹⁵ Ω m², and one quantum is 77.5 µS.", "structure_found_by": "It's a flat cut through the crystal. It keeps r²SCAN's bulk lattice along its plane, in the shortest repeat. PBEsol relaxed all its atoms, both as cut and from a shaken start with no symmetry. The shaken one ended no lower, to within 4 meV, so r²SCAN then relaxed the other. Longer repeats and other packings weren't searched, so it needn't be the lowest form, and a real film might reconstruct or break up. r²SCAN's relaxation has 0.1 eV of smearing, and k-points that span 40 Å or more. With those it also tried a start with parallel moments and one with mixed signs. No moment of 0.1 μB stayed that lowers the cell by 3 meV, so the final runs start with no spin.", "tests": "Our sums gave free electrons' exact conductance within 1% in one, two and three dimensions, but they can miscount at a node or a small gap, usually upwards, unless the mesh there is very fine. Several metals' bulk conductances are within about 1% of those that a second code, our DFT code, gave by another method, and CoSi's and CuAl2's within 3%. A finer mesh moved most tested bulks' by at most about 1%. In seven films, of Cu, Ru, Mo, NiAl, MoP, CoSi and NbAs, a cutoff of 600 eV, 5 Å more vacuum, denser k-points or a finer mesh for the bands moved r²SCAN's conductance by at most 1.1%, its excess energy by 0.4% and its work function by 0.03 eV (0.7%). ", "lab_check": "The conductance hasn't been checked against measurements. The work functions missed our check, on 24 clean faces of ten elements, in films of 1.5 nm or more, against Derry, Kern and Worth's recommended values (as arXiv:1902.07811 quotes them). On average r²SCAN's were 0.28 eV (5.9%) off, PBEsol's 0.20 eV (4.2%) and RPBE's 0.41 eV (8.7%), mostly too low, where our mark was 5%. Their changes between faces were 38 to 43% off, against a mark of 35%, though about 89% had the right sign.", "results": {"r²SCAN": {"ballistic_conductance_along": {"[0001]": {"in_quanta_of_2e2_over_h_per_nm_of_width": 1.86, "per_area_of_the_cross_section_per_fOhm_m2": 0.297, "the_bulk's_per_fOhm_m2": 0.734, "over_the_bulk's": 0.404, "quanta_with_the_chemical_potential_shifted_by_eV": {"-0.2": 1.99, "-0.1": 1.47, "+0.1": 2.38, "+0.2": 2.65}, "conductivity_over_the_bulk's_if_all_states_had_one_lifetime": 0.284}, "[1-100]": {"in_quanta_of_2e2_over_h_per_nm_of_width": 2.21, "per_area_of_the_cross_section_per_fOhm_m2": 0.354, "the_bulk's_per_fOhm_m2": 0.593, "over_the_bulk's": 0.596, "quanta_with_the_chemical_potential_shifted_by_eV": {"-0.2": 2.22, "-0.1": 1.95, "+0.1": 2.04, "+0.2": 1.65}, "conductivity_over_the_bulk's_if_all_states_had_one_lifetime": 0.322}}, "density_of_states_at_the_chemical_potential_per_eV_and_atom_of_the_conductor": 0.328, "the_bulk's_density_of_states": 0.369, "work_function_eV": 4.8, "excess_energy_eV_per_atom": 0.87, "excess_energy_per_nominal_surface_J_m2": 2.35}, "PBEsol": {"lengths_scaled_by": 0.993, "ballistic_conductance_along": {"[0001]": {"in_quanta_of_2e2_over_h_per_nm_of_width": 1.92, "per_area_of_the_cross_section_per_fOhm_m2": 0.308, "the_bulk's_per_fOhm_m2": 0.758, "over_the_bulk's": 0.407, "quanta_with_the_chemical_potential_shifted_by_eV": {"-0.2": 2.51, "-0.1": 1.61, "+0.1": 2.48, "+0.2": 2.64}, "conductivity_over_the_bulk's_if_all_states_had_one_lifetime": 0.269}, "[1-100]": {"in_quanta_of_2e2_over_h_per_nm_of_width": 2.35, "per_area_of_the_cross_section_per_fOhm_m2": 0.378, "the_bulk's_per_fOhm_m2": 0.62, "over_the_bulk's": 0.61, "quanta_with_the_chemical_potential_shifted_by_eV": {"-0.2": 2.44, "-0.1": 2.03, "+0.1": 2.58, "+0.2": 2.16}, "conductivity_over_the_bulk's_if_all_states_had_one_lifetime": 0.358}}, "density_of_states_at_the_chemical_potential_per_eV_and_atom_of_the_conductor": 0.327, "the_bulk's_density_of_states": 0.384, "work_function_eV": 4.78, "excess_energy_eV_per_atom": 0.94, "excess_energy_per_nominal_surface_J_m2": 2.57}, "RPBE": {"lengths_scaled_by": 1.0061, "ballistic_conductance_along": {"[0001]": {"in_quanta_of_2e2_over_h_per_nm_of_width": 1.81, "per_area_of_the_cross_section_per_fOhm_m2": 0.288, "the_bulk's_per_fOhm_m2": 0.737, "over_the_bulk's": 0.391, "quanta_with_the_chemical_potential_shifted_by_eV": {"-0.2": 2.11, "-0.1": 1.49, "+0.1": 2.4, "+0.2": 2.59}, "conductivity_over_the_bulk's_if_all_states_had_one_lifetime": 0.271}, "[1-100]": {"in_quanta_of_2e2_over_h_per_nm_of_width": 2.27, "per_area_of_the_cross_section_per_fOhm_m2": 0.36, "the_bulk's_per_fOhm_m2": 0.597, "over_the_bulk's": 0.602, "quanta_with_the_chemical_potential_shifted_by_eV": {"-0.2": 2.21, "-0.1": 1.96, "+0.1": 2.34, "+0.2": 2.01}, "conductivity_over_the_bulk's_if_all_states_had_one_lifetime": 0.348}}, "density_of_states_at_the_chemical_potential_per_eV_and_atom_of_the_conductor": 0.34, "the_bulk's_density_of_states": 0.408, "work_function_eV": 4.61, "excess_energy_eV_per_atom": 0.742, "excess_energy_per_nominal_surface_J_m2": 1.98}, "PBEsol+SOC": {"lengths_scaled_by": 0.993, "ballistic_conductance_along": {"[0001]": {"in_quanta_of_2e2_over_h_per_nm_of_width": 1.9, "per_area_of_the_cross_section_per_fOhm_m2": 0.305, "the_bulk's_per_fOhm_m2": 0.757, "over_the_bulk's": 0.402, "quanta_with_the_chemical_potential_shifted_by_eV": {"-0.2": 2.32, "-0.1": 1.58, "+0.1": 2.4, "+0.2": 2.62}, "conductivity_over_the_bulk's_if_all_states_had_one_lifetime": 0.265}, "[1-100]": {"in_quanta_of_2e2_over_h_per_nm_of_width": 2.3, "per_area_of_the_cross_section_per_fOhm_m2": 0.369, "the_bulk's_per_fOhm_m2": 0.619, "over_the_bulk's": 0.596, "quanta_with_the_chemical_potential_shifted_by_eV": {"-0.2": 2.3, "-0.1": 2.01, "+0.1": 2.36, "+0.2": 2.07}, "conductivity_over_the_bulk's_if_all_states_had_one_lifetime": 0.346}}, "density_of_states_at_the_chemical_potential_per_eV_and_atom_of_the_conductor": 0.328, "the_bulk's_density_of_states": 0.385}}, "agreement_on_the_conductance_per_area": {"[0001]": {"range_across_methods_as_percent_of_their_mean": 7, "it_is": "below the bulk's in every method"}, "[1-100]": {"range_across_methods_as_percent_of_their_mean": 7, "it_is": "below the bulk's in every method"}}, "inside_the_film": {"about": "In r²SCAN. The shares of the conductance along [0001] weigh each state by its projections on the atoms' spheres, which favour d orbitals.", "layers": 3, "spacings_of_the_top_layers_in_the_bulk_and_here_A": [[1.618, 1.515], [1.618, 1.515]], "percent_of_the_conductance_by_layer_from_the_top": [["MoP", 25.4], ["MoP", 49.2], ["MoP", 25.4]]}, "structure_in_r²SCAN": {"repeat_A": [[3.1801, 0.0, 0.0], [0.0, 5.6048, 0.0]], "currents'_directions": {"[0001]": [1.0, 0.0, 0.0], "[1-100]": [0.0, 1.0, 0.0]}, "atoms_A": [["P", 1.59, 1.946, 7.248], ["Mo", 0.0, 0.136, 7.922], ["P", 1.59, 4.383, 9.1], ["Mo", 0.0, 2.663, 9.1], ["P", 1.59, 1.946, 10.952], ["Mo", 0.0, 0.136, 10.278]]}, "run_times": ["r²SCAN relaxation of a bulk crystal, in VASP, 2 runs (2 atoms): 23 to 80 s each on 16 vCPUs (AMD EPYC).", "r²SCAN bands of a bulk crystal, in VASP (2 atoms): 307 s on 16 vCPUs (AMD EPYC).", "PBEsol relaxation of a bulk crystal, in VASP, 2 runs (2 atoms): 12 to 25 s each on 16 vCPUs (AMD EPYC).", "PBEsol bands of a bulk crystal, in VASP (2 atoms): 85 s on 16 vCPUs (Intel Xeon).", "RPBE relaxation of a bulk crystal, in VASP, 2 runs (2 atoms): 9 to 28 s each on 16 vCPUs (AMD EPYC).", "RPBE bands of a bulk crystal, in VASP (2 atoms): 112 s on 16 vCPUs (AMD EPYC).", "PBEsol bands with spin–orbit coupling of a bulk crystal, in VASP (2 atoms): 344 s on 16 vCPUs (AMD EPYC).", "PBEsol relaxation of a film, in VASP, 2 runs (6 atoms): 250 to 349 s each on 16 vCPUs (AMD EPYC).", "r²SCAN relaxation of a film, in VASP (6 atoms): 215 s on 16 vCPUs (Intel Xeon).", "r²SCAN single point of a film, in VASP, 2 runs (6 atoms): 192 to 261 s each on 16 vCPUs (AMD EPYC, Intel Xeon).", "r²SCAN bands of a film, in VASP (6 atoms): 1,265 s on 16 vCPUs (AMD EPYC).", "r²SCAN single point of a bulk crystal, in VASP (2 atoms): 235 s on 16 vCPUs (AMD EPYC).", "PBEsol bands of a film, in VASP (6 atoms): 546 s on 16 vCPUs (AMD EPYC).", "PBEsol single point of a bulk crystal, in VASP (2 atoms): 44 s on 16 vCPUs (Intel Xeon).", "RPBE bands of a film, in VASP (6 atoms): 352 s on 16 vCPUs (AMD EPYC).", "RPBE single point of a bulk crystal, in VASP (2 atoms): 84 s on 16 vCPUs (Intel Xeon).", "PBEsol bands with spin–orbit coupling of a film, in VASP (6 atoms): 1,627 s on 16 vCPUs (Intel Xeon)."]}